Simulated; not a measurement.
{"fragment": "Ru(C2H4)Cl3", "formula": "RuC2H4Cl3", "face": "RuAl(100)", "about": "Part of a network of reactions for the thermal atomic layer deposition of RuAl on itself. The slab was cut from the crystal at rev-vdW-DF2's lattice (a = 2.993 Å), and is 8.8 Å thick, with its lowest 57% of atoms held and Al outermost. In rev-vdW-DF2 it had the lowest surface energy of 8 endings of 5 low-index faces that aren't polar, each in its smallest cell, at chemical potentials midway between those of the film's equilibria with its two neighbouring solids. In rev-vdW-DF2's tests of this slab with Cl, CO and an adatom, a finer k-mesh than the energies' moved an energy of adsorption by up to 0.02 eV (0.9%), a wider cell (where the site was the same) by 0.02 eV (0.9%), and more held layers by 0.02 eV (1.2%), where the percentages are of those energies' mean size.", "method": "Plane-wave PAW DFT. rev-vdW-DF2 made the structures and vibrations, from starts that learned potentials proposed, and r²SCAN+rVV10, optB88-vdW and RPBE are single points on those structures. optB88-vdW is close kin to rev-vdW-DF2, so their agreement shows little, and RPBE has no dispersion, so it binds large fragments too weakly. A star marks what is adsorbed. Each fragment is alone in its cell on a clean face, where a film that grows is crowded and rough. Energies are electronic, with no zero-point energy unless they say so. The slab is Al48Ru36, with its lowest 48 atoms held, in a cell of 1.07 nm² by 25 Å, with a dipole correction. Its k-mesh is 2×2 shifted for structures and 3×3 for energies, which are extrapolated from a Gaussian smearing of 0.2 eV. Each energy had a search for lower electronic states. rev-vdW-DF2's also tested for a magnet, and the other methods have spin only where it found one. Free molecules and solids were relaxed in rev-vdW-DF2 too, in cells and meshes of their own, and each method has one cutoff for them and the slab. Atoms count as bonded within 1.22 times the sum of their covalent radii plus 0.1 Å, and hollows of different stacking aren't told apart. Wavenumbers are with the slab held still, so by the reduced mass the stretch of a bond to one of its atoms is too low, by up to about half where that atom is much the lighter.", "search": "The learned potential PET-MAD relaxed 112 starts, which were made by docking it at random sites. It then tried 96 changes to the lowest. Another learned potential relaxed 144 more starts. DFT relaxed 2 of the proposed structures.", "known_errors": ["Against 9 binding energies of H, O and small molecules on Ru, Rh and Ir, derived from measurements, the mean absolute error was 0.33 eV (29% of the mean size) in rev-vdW-DF2, 0.49 (43%) in r²SCAN+rVV10, 0.33 (29%) in optB88-vdW and 0.29 (25%) in RPBE. In rev-vdW-DF2, all of them were too strong. RPBE's error is mostly that of NH₃ and two alkanes, which it binds too weakly or not at all. In rev-vdW-DF2, 7 differences between them of over 0.2 eV (0.61 on average) were 25% off, and 100% had the right sign. So rev-vdW-DF2 missed our pass mark (0.2 eV and 25%, with differences under 50% off and 85% right in sign). Trends between faces are barely tested. No measured case had a halogen, a precursor or a large ligand, or was on Mo or a compound.", "In all 26 whole reactions that were checked against tabulated enthalpies (of metal halides, carbonyls and RuO₄), all four methods put the way from the gaseous precursor to the film too far uphill, by a mean 1.6 to 1.9 eV a molecule (47% to 57% of the mean size). Their spread doesn't show this error, and how it's shared among the steps is unknown.", "A random 75 early fragments were searched again, about three times as hard and from another seed. In rev-vdW-DF2 that found a state over 0.1 eV lower (3% of a mean formation energy) in 6 of them, by at most 0.8 eV. The larger ones among them had had about 50 to 65 starts on PET-MAD, where later ones have 112."], "first_starts_that_became_something_else_on_PET-MAD": {"Ru(C2H4)Cl2* + Cl*": 6, "Ru(C2H4)Cl* + 2 Cl*": 2}, "formation_energy_eV": {"reaction": "Ru(solid) + 2 CH4(g) + 3 HCl(g) → Ru(C2H4)Cl3* + 3.5 H2(g)", "rev-vdW-DF2": -2.69, "r²SCAN+rVV10": -2.69, "optB88-vdW": -3.03, "RPBE": -1.27, "range": "1.76 eV, 73% of their mean size (0.34 eV without RPBE)", "signs": "agree"}, "in_rev-vdW-DF2": {"bonded": "Ru to 4 Al; Cl to 1 Al (×3)", "bonds_to_the_slab_Å": {"Ru1–Al(s)": [2.46, 2.79, 2.81, 3.02], "Cl8–Al(s)": [2.27], "Cl9–Al(s)": [2.27], "Cl10–Al(s)": [2.26]}, "own_bonds_Å": {"Ru1–C2": 2.1, "Ru1–C5": 2.14, "C2–C5": 1.45, "Ru1–Cl8": 2.43, "Ru1–Cl9": 2.43, "Ru1–Cl10": 2.59}, "bader_charge_e": -2.64, "bader_charges_e": {"Ru1": -0.09, "C2": -0.11, "C5": -0.23, "Cl8": -0.72, "Cl9": -0.72, "Cl10": -0.78}, "work_function_eV": {"clean": 3.36, "with_it": 4.51}, "largest_move_of_a_slab_atom_Å": 0.22, "poses_and_their_eV_above_it_on_the_structures_mesh": [["Ru to 4 Al; Cl to 1 Al (×3)", 0.0], ["Ru to 3 Al; C to 1 Al (×2); Cl to 1 Al (×3)", 0.47]], "structure_Å": "Ru1 0.00 0.00 1.99; C2 0.20 -0.98 3.84; H3 -0.73 -1.00 4.41; H4 1.06 -0.64 4.41; C5 0.39 -1.95 2.79; H6 -0.39 -2.72 2.66; H7 1.41 -2.35 2.65; Cl8 2.33 0.58 2.39; Cl9 -2.37 -0.38 2.38; Cl10 -0.51 2.50 2.47; Al(s) -0.49 2.39 0.21; Al(s) 1.97 0.73 0.15; Al(s) -2.12 -0.08 0.15; Al(s) 0.33 -1.67 0.21"}, "doubts": ["Some of these results are doubtful; see the notes after them."], "notes_on_the_results": {"doubts": ["It had the program's warning on its electronic state: density in vacuum."]}, "run_times": ["a search for a fragment's poses with the learned potential PET-MAD (94 atoms): 509 s on 16 vCPUs (AMD EPYC).", "relaxations with a learned potential, and not DFT (94 atoms): 32 s on one shared H100.", "rev-vdW-DF2 relaxation of a slab, 3 runs (84 to 94 atoms): 28 to 359 s each on 16 vCPUs (AMD EPYC, Intel Xeon).", "rev-vdW-DF2 single point on a slab, with a search for lower electronic states, 3 runs (84 to 94 atoms): 19 to 491 s each on 16 vCPUs (AMD EPYC, Intel Xeon).", "r²SCAN+rVV10 single point on a slab, with a search for lower electronic states, 2 runs (84 to 94 atoms): 89 to 331 s each on 16 vCPUs (AMD EPYC, Intel Xeon).", "optB88-vdW single point on a slab, with a search for lower electronic states, 2 runs (84 to 94 atoms): 42 to 144 s each on 16 vCPUs (AMD EPYC, Intel Xeon).", "RPBE single point on a slab, with a search for lower electronic states, 2 runs (84 to 94 atoms): 21 to 42 s each on 16 vCPUs (AMD EPYC, Intel Xeon).", "rev-vdW-DF2 force constants of an adsorbate by finite differences in the DFT code, 2 runs (94 atoms): 366 to 688 s each on 16 vCPUs (AMD EPYC, Intel Xeon)."]}